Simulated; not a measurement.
{"formula": "Co2GaSe4", "space_group": "Fd-3m", "property": "band gap", "method": {"name": "HSE06, without phonons or spin–orbit coupling", "program": "dft", "known_error": "In our tests HSE06 and r²SCAN disagreed on which magnets are half-metals, as on Co₂MnSi and Co₂FeSi, and we have no test of one spin's gap against measurement."}, "notes": ["HSE06 exaggerates a metal's splitting of the spins, and can make a half-metal of one that really has no such gap, or no moments.", "The calculation keeps the crystal's symmetry, so it could miss a gap that needs orbitals or charges to order, or atoms to pair.", "The remaining notes are on the crystal's structure and ground state.", "Without a U, r²SCAN can turn an insulating sulfide or selenide with moments into a metal, as r²SCAN did GaV₄S₈ in our tests, though most such metals had no gap in HSE06 either.", "r²SCAN can give a metal moments that are too large, or that the real one lacks, and can choose the wrong order."], "values": {"band_gap_eV": 0.0}, "structure": {"origin_choice": 2, "cell": {"a": 10.204}, "sites": [["Co", "16c", 0, 0, 0], ["Ga", "8b", 0.375, 0.375, 0.375], ["Se", "32e", 0.2358, 0.2358, 0.2358]], "relaxed_in": "r²SCAN", "starting_structure": "a calculated one from the Alexandria database"}, "ground_state": {"method": "r²SCAN", "program": "dft", "energy_above_hull_meV_per_atom": 55, "band_gap_eV": 0.0, "magnetic_order": "ferromagnetic"}, "notes_on_the_results": {"notes": ["It is a half-metal in HSE06: the minority spin has a gap of 1.53 eV, with the Fermi level about 1.0 eV above the gap's lower edge.", "In r²SCAN it is a half-metal too."]}, "run_times": {"this_property": ["HSE06 single point with band energies (14 atoms, 4×4×4 k-mesh, bands at 3 k-points, spin-polarised): 79 s on 16 vCPUs (AMD EPYC).", "HSE06 single point with band energies (14 atoms, 4×4×4 k-mesh, bands at 3 k-points, spin-polarised): 55 s on 32 vCPUs (AMD EPYC).", "PBEsol+U single point, 6 runs (14 atoms, 2×2×2 k-mesh, spin-polarised): 5 to 9 s each on 4 vCPUs, summing to 47 s.", "PBEsol+U search for the lowest filling of the orbitals (14 atoms, 2×2×2 k-mesh, spin-polarised, light settings): 15 s on 4 vCPUs (Intel Xeon).", "Together these used 55 vCPU-minutes."]}}